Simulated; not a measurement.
{"formula": "La5Sn3O", "space_group": "I4/mcm", "property": "surface energy and work function", "of": {"face": "(1 0 1)", "termination": "half a plane of La, with Sn at 1.07 Å beneath it as cut"}, "method": {"name": "r²SCAN on a slab", "program": "dft", "known_error": "In our r²SCAN tests on four faces of Fe and Ni, work functions were 0.25 to 1.0 eV too low, and Fe's mean surface energy matched measurement; other magnets' are untested."}, "notes": ["The slab was started in the crystal's magnetic order, and no other was tried at the face.", "The surface stress is rough: in our test on one face of a metal, it went from 0.8 to 1.9 N/m with the mesh and the thickness.", "The cut leaves half of one plane on each side, and a face that ends in a whole plane can have very different values.", "The cut breaks 16.2 La–Sn (3.34 to 3.65 Å), 13.5 La–La (3.75 to 3.97 Å), 1.3 La–O (2.38 Å) and 1.3 Sn–Sn (3.52 Å) bonds per nm², for the two new faces together.", "The slab is bare and stoichiometric. A learned potential (PET-OMat) chose its cut and starting positions, from which r²SCAN relaxed it. A reconstruction may have been missed, and no other thickness was tried.", "The values leave out spin–orbit coupling."], "caution": "The crystal's structure or ground state is in some doubt; see the notes after the results.", "values": {"surface_energy_J_per_m2": 0.9, "work_function_eV": 2.57, "tensile_surface_stress_averaged_over_directions_N_per_m": 0.3, "outer_atoms_move_out_from_slab_middle_A": {"La": -0.39}}, "structure": {"cell": {"a": 8.719, "c": 14.607}, "sites": [["La", "4c", 0, 0, 0], ["La", "16l", 0.1521, 0.6521, 0.1498], ["Sn", "4a", 0, 0, 0.25], ["Sn", "8h", 0.3571, 0.8571, 0], ["O", "4b", 0, 0.5, 0.25]], "relaxed_in": "r²SCAN", "starting_structure": "a guess, made by putting other elements into another crystal's structure, and relaxing or resizing it with learned potentials", "slab": {"atoms": 72, "thickness_A": 15.0, "surface_cell": {"a": 9.56, "b": 15.6, "gamma": 95.9}}}, "ground_state": {"method": "r²SCAN", "program": "dft", "energy_above_hull_meV_per_atom": 0, "magnetic_order": "ferromagnetic"}, "notes_on_the_results": {"notes": ["Another cut of this face gives 0.93 J/m², as the mean of its two sides.", "The remaining notes are on the crystal's structure and ground state.", "DFT often gives a metal weak moments that the real one lacks, so this one's may not be real."]}, "run_times": {"this_property": ["The learned potential PET-OMat, first guess at the structure, which DFT may not use (18 atoms): 10 s on 4 vCPUs (AMD EPYC).", "The learned potential PET-OMat, screening and relaxations of candidate slabs, 3 runs (at most 96 atoms): from 38 s (1 face) to 6.2 min (13 faces) on 16 vCPUs (AMD EPYC), summing to 8.8 min.", "r²SCAN relaxation in a fixed cell, 5 runs (spin-polarised, cell with vacuum): from 2.6 min (36 atoms, 25 k-points, 6 steps) to 13 min (72 atoms, 12 k-points, 6 steps) on 16 vCPUs (AMD EPYC), summing to 31 min.", "r²SCAN single point, 9 runs (spin-polarised): from 2.4 min (36 atoms, 49 k-points, cell with vacuum) to 9.8 min (36 atoms, 42 k-points, cell with vacuum) on 16 vCPUs (AMD EPYC), summing to 46 min.", "Together these used 23 vCPU-hours.", "These runs were for 5 cuts of its faces together."]}}